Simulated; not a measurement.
{"step": "HCN* → CH* + N*", "face": "TiSi(210)", "about": "Part of a network of reactions for the thermal atomic layer deposition of TiSi on itself. The slab was cut from the crystal at rev-vdW-DF2's lattice (a = 6.520, b = 3.632, c = 4.994 Å), and is 8.2 Å thick, with its lowest 56% of atoms held and Si outermost. In rev-vdW-DF2 it had the lowest surface energy of 38 endings of 9 low-index faces that aren't polar, each in its smallest cell, at chemical potentials midway between those of the film's equilibria with its two neighbouring solids. In rev-vdW-DF2's tests of this slab with Cl, CO and an adatom, a finer k-mesh than the energies' moved an energy of adsorption by up to 0.005 eV (0.3%), a wider cell (where the site was the same) by 0.006 eV (0.4%), and more held layers by 0.03 eV (1.6%), where the percentages are of those energies' mean size.", "method": "Plane-wave PAW DFT in our DFT code. rev-vdW-DF2 made the structures and vibrations, from starts that learned potentials proposed, and r²SCAN+rVV10, optB88-vdW and RPBE are single points on those structures. optB88-vdW is close kin to rev-vdW-DF2, so their agreement shows little, and RPBE has no dispersion, so it binds large fragments too weakly. A star marks what is adsorbed. Each fragment is alone in its cell on a clean face, where a film that grows is crowded and rough. Energies are electronic, with no zero-point energy unless they say so. The slab is Ti32Si32, with its lowest 36 atoms held, in a cell of 0.97 nm² by 25 Å, with a dipole correction. Its k-mesh is 2×2 shifted for structures and 3×3 shifted for energies, which are extrapolated from a Gaussian smearing of 0.2 eV. Each energy had a search for lower electronic states. rev-vdW-DF2's also tested for a magnet, and the other methods have spin only where it found one. Wavenumbers are with the slab held still, so by the reduced mass the stretch of a bond to one of its atoms is too low, by up to about half where that atom is much the lighter. Reactants and products are each at their lowest found, and apart, from runs that aren't among those timed here. Free molecules and solids were relaxed in rev-vdW-DF2 too, in cells and meshes of their own, and each method has one cutoff for them and the slab. Atoms count as bonded within 1.22 times the sum of their covalent radii plus 0.1 Å, and hollows of different stacking aren't told apart.", "search": "The learned potential PET-MAD began 18 scans and 40 guesses with the bonds half made, and refined the lowest, which it also tried at 24 other places. Another learned potential climbed from 32 copies of the lowest tops. DFT tried 3 of the lowest paths, and a lower one may exist. Moves between sites and conformers are taken to be faster than the step. One calculator jumped between all these structures, which is the likely cause of any warning on its trajectory's energy.", "known_errors": ["Against 15 barriers of small molecules on Ru, Rh, Ir and NiAl, derived from measurements (three are those of functionals that match molecular beams, one of them RPBE), the mean absolute error was 0.41 eV (46% of the mean size) in rev-vdW-DF2, 0.50 (55%) in r²SCAN+rVV10, 0.35 (39%) in optB88-vdW and 0.16 (18%) in RPBE. On average rev-vdW-DF2 put the 7 from the gas 0.56 eV (77%) too low, the 5 splittings on the surface 0.29 eV (31%) too low and the 3 recombinations 0.28 eV (22%) too high. In rev-vdW-DF2, 29 differences between them of over 0.2 eV (0.87 on average) were 58% off, and 86% had the right sign. So rev-vdW-DF2 missed our pass mark (0.2 eV and 25%, with differences under 50% off and 85% right in sign). RPBE met it. Trends between faces are barely tested. No measured case had a halogen, a precursor or a large ligand, or was on Mo or a silicide.", "A random 162 steps were searched again on PET-MAD alone, about three times as hard and from another seed. In rev-vdW-DF2 its top was over 0.1 eV lower (about 14% of a typical barrier) in 24, and that much higher in 11. Only 10 of the lower ones were converged saddles that lead to the products, and those were at most 0.5 eV lower.", "As a test of the program alone, VASP made r²SCAN+rVV10 single points on the same structures for 1099 steps of smaller fragments without spin. Its barriers differed from our DFT code's by a mean 0.004 eV (0.6% of their mean size), and by at most 0.03."], "outcome": "The top is a saddle that was converged on DFT's forces, with a negative curvature along its mode. DFT relaxations from its two sides gave the structures before and after it. Those could stop at 0.05 eV/Å, so either may be a shelf and no true minimum.", "top_above_the_reactants_eV": {"rev-vdW-DF2": 0.91, "r²SCAN+rVV10": 0.95, "optB88-vdW": 0.87, "RPBE": 0.9, "range": "0.08 eV, 9% of their mean size (0.08 eV without RPBE)"}, "top_above_the_free_molecule_eV": {"rev-vdW-DF2": -0.92, "r²SCAN+rVV10": -0.97, "optB88-vdW": -0.85, "RPBE": -0.05, "range": "0.92 eV, 132% of their mean size (0.12 eV without RPBE)", "signs": "agree"}, "reaction_energy_eV": {"rev-vdW-DF2": -0.57, "r²SCAN+rVV10": -0.67, "optB88-vdW": -0.67, "RPBE": -0.58, "range": "0.10 eV, 16% of their mean size (0.10 eV without RPBE)", "signs": "agree"}, "rates": {"about": "By transition-state theory, at kT/h over the highest in free energy of the top and the two sides, with no tunnelling, diffusion or count of equivalent paths. Where two fragments meet, a constant is per site, and is to be multiplied by both coverages. The adsorbate's atoms vibrate harmonically on a rigid slab, with imaginary modes and those under 50 cm⁻¹ raised to that, which understates the entropy of what is loosely bound.", "°C": [200, 300, 400], "forward": {"rev-vdW-DF2_zero_point_change_to_the_top_eV": -0.07, "rev-vdW-DF2_prefactor_over_the_top_at_300_°C_per_s": "9.3e+12", "log10_rate_constant_per_s": {"rev-vdW-DF2": [4.1, 5.7, 6.8], "r²SCAN+rVV10": [3.6, 5.3, 6.5], "optB88-vdW": [4.4, 5.9, 7.0], "RPBE": [4.1, 5.7, 6.9], "range": [0.8, 0.6, 0.5], "range_without_RPBE": [0.8, 0.6, 0.5]}}, "backward": {"rev-vdW-DF2_zero_point_change_to_the_top_eV": -0.01, "rev-vdW-DF2_prefactor_over_the_top_at_300_°C_per_s": "7.9e+12", "log10_rate_constant_per_s": {"rev-vdW-DF2": [-2.7, 0.0, 2.0], "r²SCAN+rVV10": [-4.3, -1.3, 0.8], "optB88-vdW": [-3.4, -0.5, 1.5], "RPBE": [-2.8, 0.0, 1.9], "range": [1.6, 1.3, 1.2], "range_without_RPBE": [1.6, 1.3, 1.2]}}, "from_the_gas": {"about": "Of an ideal gas that is trapped at every collision, and then either leaves or takes this step, on 15 sites a nm².", "collisions_per_site_and_s_at_10_Pa": [16000.0, 14000.0, 13000.0], "log10_chance_per_collision": {"rev-vdW-DF2": [0.0, 0.0, 0.0], "r²SCAN+rVV10": [0.0, 0.0, 0.0], "optB88-vdW": [0.0, 0.0, 0.0], "RPBE": [-3.4, -3.5, -3.5], "range": [3.4, 3.5, 3.5], "range_without_RPBE": [0.0, 0.0, 0.0]}}}, "in_rev-vdW-DF2": {"apart": {"HCN*": "C to 1 Si and 2 Ti; N to 1 Si and 2 Ti", "CH*": "C to 1 Si and 2 Ti", "N*": "N to 1 Si and 2 Ti"}, "along_the_path": {"before": {"eV_against_the_top_on_the_structures_mesh": -0.77, "parting_C1–N3_Å": 1.4, "bonded": "C to 1 Si and 2 Ti; N to 1 Si and 2 Ti"}, "top": {"eV_against_the_top_on_the_structures_mesh": 0.0, "parting_C1–N3_Å": 1.95, "bonded": "C to 1 Si and 2 Ti; N to 1 Si and 2 Ti"}, "after": {"eV_against_the_top_on_the_structures_mesh": -0.86, "parting_C1–N3_Å": 2.7, "bonded": "C to 2 Si and 2 Ti; N to 1 Si and 2 Ti"}}, "at_the_top": {"bonds_to_the_slab_Å": {"C1–Ti(s)": [2.06, 2.14], "C1–Si(s)": [2.08], "N3–Si(s)": [1.77], "N3–Ti(s)": [1.92, 2.21]}, "own_bonds_Å": {"C1–H2": 1.1}, "bader_charge_e": -2.33, "bader_charges_e": {"C1": -0.88, "H2": 0.09, "N3": -1.54}, "work_function_eV": {"clean": 4.59, "with_it": 4.61}, "d_band_centre_of_the_bonded_atoms_when_clean_eV": 1.03, "largest_move_of_a_slab_atom_Å": 0.34, "wavenumbers_cm-1": "507i 275 352 438 512 570 617 907 3036", "structure_Å": "C1 0.00 0.00 0.75; H2 0.00 -0.32 1.80; N3 1.72 0.92 0.78; Ti(s) 1.27 -0.62 -0.74; Ti(s) -1.63 0.68 -0.45; Si(s) 0.43 1.92 0.08; Ti(s) 3.13 1.66 -0.29"}}, "notes": ["No barrier was sought between the gas and its adsorbed state."], "run_times": ["a search for a fragment's poses with the learned potential PET-MAD (67 atoms): 204 s on 16 vCPUs (Intel Xeon).", "a search for a step's saddles with the learned potential PET-MAD (67 atoms): 437 s on 16 vCPUs (Intel Xeon).", "rev-vdW-DF2 search for a saddle and its ends in our DFT code, with the learned potential PET-MAD choosing the steps, 2 runs (67 atoms): 597 to 680 s each on 16 vCPUs (Intel Xeon).", "rev-vdW-DF2 relaxation of a slab in our DFT code (64 atoms): 52 s on 16 vCPUs (Intel Xeon).", "rev-vdW-DF2 single point on a slab in our DFT code, with a search for lower electronic states, 3 runs (64 to 67 atoms): 60 to 388 s each on 16 vCPUs (AMD EPYC, Intel Xeon).", "r²SCAN+rVV10 single point on a slab in our DFT code, with a search for lower electronic states, 2 runs (64 to 67 atoms): 216 to 346 s each on 16 vCPUs (Intel Xeon).", "optB88-vdW single point on a slab in our DFT code, with a search for lower electronic states, 2 runs (64 to 67 atoms): 72 to 96 s each on 16 vCPUs (Intel Xeon).", "RPBE single point on a slab in our DFT code, with a search for lower electronic states, 2 runs (64 to 67 atoms): 28 to 32 s each on 16 vCPUs (AMD EPYC, Intel Xeon).", "searches for saddles and their ends with a learned potential, and not DFT (67 atoms): 12 s on one shared H100.", "rev-vdW-DF2 force constants of an adsorbate by finite differences in our DFT code (67 atoms): 579 s on 16 vCPUs (Intel Xeon)."]}